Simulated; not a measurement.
{"formula": "MgNiW2O8", "space_group": "P1", "property": "orbital make-up of the electronic states", "method": {"name": "r²SCAN+U (U = 2.4 eV on Ni and 3 eV on W), with Löwdin's projections of the states", "program": "our DFT code", "known_error": "In our tests on eleven compounds of Cr to Ni, VASP's U, which acts on other orbitals than our DFT code's, gave the d states 1 to 9 points more of the valence edge, in one made the lowest empty state another band's, and moved the d states' centre up by up to 0.4 eV and the anion's p down by up to 0.6 in the five where those were compared, while another choice of orbitals often changes a share by 10 to 60% of itself."}, "notes": ["Our DFT code projects the states on free atoms' orbitals, made orthogonal by Löwdin's method, and our own script averages over energy, so counts and shares are approximate.", "A shell's centre is the mean energy of the middle 80% of its filled states, over all its element's atoms, and its marks are the means around their 10% and 90% points. Its count includes its share of the bonds, so a formally empty shell has one too.", "What a shell has below the lowest energy that is counted, as in the 2s bands of N, O and F, is left out, so its count can be short.", "Energies are from the valence-band top, and states are counted down to −12 eV. A shell may have gaps between its marks, so its centre is a mean and needn't be a level. Weight in a distant band can pull a mark far out, and the centre too.", "The U lowers the filled states of the shell that it acts on and raises the empty ones, so these figures depend on its size.", "The shares of the highest filled and the lowest empty state are means over any states that are degenerate with them. Those within 0.3 eV can differ, since a flatter band nearby can outweigh that state.", "The rest of the states lies in shells that aren't named, such as most elements' outer s, or in no orbital, as between the atoms. Most metals' empty p shells aren't projected on, so their neighbours' counts and shares take in part of that weight.", "These states are calculated without spin–orbit coupling, which would split W 5d.", "The remaining notes are on the crystal's structure and ground state.", "In our tests on oxides of divalent Mn or Ni, the gap in r²SCAN with a U was mostly too narrow, by up to 1.8 eV.", "r²SCAN+U can choose the wrong magnetic order, or give one to a crystal that really has none."], "caution": "The crystal's structure or ground state is in some doubt; see the notes after the results.", "structure": {"cell": {"a": 4.919, "b": 5.709, "c": 5.769, "alpha": 69.64, "beta": 88.72, "gamma": 64.58}, "sites": [["Mg", "1a", 0, 0, 0], ["Ni", "1a", 0.5245, 0.9607, 0.6961], ["W", "1a", 0.2961, 0.426, 0.0394], ["W", "1a", 0.7614, 0.482, 0.3871], ["O", "1a", 0.1976, 0.2509, 0.3762], ["O", "1a", 0.2597, 0.2039, 0.8978], ["O", "1a", 0.2964, 0.7228, 0.7941], ["O", "1a", 0.3588, 0.6677, 0.2501], ["O", "1a", 0.7044, 0.2381, 0.1619], ["O", "1a", 0.7483, 0.2008, 0.653], ["O", "1a", 0.7751, 0.7057, 0.5234], ["O", "1a", 0.8587, 0.6876, 0.0411]], "relaxed_in": "r²SCAN+U (U = 2.4 eV on Ni and 3 eV on W)", "starting_structure": "a calculated one from the Materials Project"}, "values": {"filled_shells": {"Ni 3d": {"electrons_per_atom": 8.2, "centre_eV": -2.28, "lower_mark_eV": -4.9, "upper_mark_eV": -0.6}, "W 5d": {"electrons_per_atom": 3.0, "centre_eV": -4.18, "lower_mark_eV": -5.7, "upper_mark_eV": -1.9}, "O 2p": {"electrons_per_atom": 4.9, "centre_eV": -2.62, "lower_mark_eV": -5.2, "upper_mark_eV": -0.6}}, "shares_within_0.3_eV_of_the_valence_band_top_percent": {"O 2p": 80, "Ni 3d": 17, "W 5d": 2, "the rest": 2}, "shares_within_0.3_eV_of_the_conduction_band_bottom_percent": {"W 5d": 46, "Ni 3d": 33, "O 2p": 16, "the rest": 5}, "shares_of_the_highest_filled_state_percent": {"O 2p": 83, "Ni 3d": 14, "W 5d": 1, "the rest": 1}, "shares_of_the_lowest_empty_state_percent": {"W 5d": 46, "Ni 3d": 37, "O 2p": 13, "the rest": 4}}, "ground_state": {"method": "r²SCAN+U", "program": "our DFT code", "energy_above_hull_meV_per_atom": 52, "magnetic_order": "antiferromagnetic"}, "notes_on_the_results": {"notes": ["The remaining notes are on the crystal's structure and ground state.", "Learned potentials relaxed some other structures of this formula and put them higher, and DFT didn't calculate them, so one may still be lower."]}, "run_times": {"this_property": ["Our DFT code, r²SCAN+U single point with density of states (24 atoms, 80 k-points, 720-point k-mesh for the density of states, spin-polarised): 9.1 min on 16 vCPUs (AMD EPYC)."]}}